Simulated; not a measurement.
{"formula": "BaMnSi3O9", "space_group": "P-6c2", "property": "electric field gradients and quadrupole couplings", "method": {"name": "r²SCAN+U (U = 1.7 eV on Mn)", "program": "dft", "known_error": "In our tests on 74 crystals, none a known magnet or with a U, 83 quadrupole couplings lay typically 10% from the measured ones, but small ones can be far off, and in four salts with nearly degenerate d orbitals Fe's Mössbauer splittings were mostly 1.6 to 3 times too large."}, "notes": ["The gradients are for atoms at rest. Vzz is the tensor's principal value of largest size. A coupling is the size of eQVzz/h, for the isotope's tabulated quadrupole moment Q (Stone, IAEA, INDC(NDS)-0833, 2021). A site's number counts its element's sites in the structure's order.", "The gradients are those of the magnetic state, whose order, uneven filling of the orbitals or slight distortion can give a site a gradient or an asymmetry that the structure's symmetry forbids. Where it makes a site's atoms differ, the largest is given. An NQR line leaves out the hyperfine field of that order, which would split it.", "The remaining notes are on the crystal's structure and ground state.", "In our tests on oxides, the gap in r²SCAN with a U missed measured ones by 0.5 eV on average, and was about as often too wide as too narrow.", "r²SCAN+U can choose the wrong magnetic order, or give one to a crystal that really has none."], "values": {"sites": {"Ba": {"Vzz_1e21_V_per_m2": 16.6, "asymmetry": 0.0, "isotope": "137Ba", "quadrupole_coupling_size_MHz": 94.5, "highest_NQR_line_MHz": 47.3}, "Mn": {"Vzz_1e21_V_per_m2": 0.23, "asymmetry": 0.02, "Vzz_axis": "along c", "isotope": "55Mn", "quadrupole_coupling_size_MHz": 1.82, "highest_NQR_line_MHz": 0.546}, "Si": {"Vzz_1e21_V_per_m2": 3.1, "asymmetry": 0.5}, "O1": {"Vzz_1e21_V_per_m2": 7.87, "asymmetry": 0.41, "isotope": "17O", "quadrupole_coupling_size_MHz": 4.87, "highest_NQR_line_MHz": 1.42}, "O2": {"Vzz_1e21_V_per_m2": 8.03, "asymmetry": 0.61, "isotope": "17O", "quadrupole_coupling_size_MHz": 4.97, "highest_NQR_line_MHz": 1.4}}}, "structure": {"cell": {"a": 6.584, "c": 9.639}, "sites": [["Ba", "2a", 0, 0, 0], ["Mn", "2c", "1/3", "2/3", 0], ["Si", "6k", 0.4529, 0.0383, 0.25], ["O", "6k", 0.4067, 0.263, 0.25], ["O", "12l", 0.1009, 0.4266, 0.1103]], "relaxed_in": "r²SCAN+U (U = 1.7 eV on Mn)", "starting_structure": "a guess, made by putting other elements into another crystal's structure, and relaxing or resizing it with learned potentials"}, "ground_state": {"method": "r²SCAN+U", "program": "dft", "energy_above_hull_meV_per_atom": 0, "magnetic_order": "antiferromagnetic"}, "notes_on_the_results": {"notes": ["Among the atoms of Mn, Vzz lies along 2 different directions.", "By Löwdin's projections, Mn's d orbitals hold 4.87 electrons, and dxy + dx²−y² − (dxz + dyz)/2 − dz² is −0.01, with z along the axis of Vzz. These counts move charge from anions to cations, so they compare only between sites with like neighbours, and to about 0.03 electron. A positive imbalance makes Vzz more positive, but uneven p orbitals, which aren't counted, often outweigh it."]}, "run_times": {"this_property": ["r²SCAN+U single point with electric field gradients (56 atoms, 72 k-points, spin-polarised): 1.8 min on 16 vCPUs (AMD EPYC).", "r²SCAN+U single point (56 atoms, 72 k-points, spin-polarised): 1.8 min on 16 vCPUs (AMD EPYC).", "Together these used 57 vCPU-minutes."]}}